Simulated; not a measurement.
{"formula": "Sc3O2N", "space_group": "Immm", "property": "orbital make-up of the electronic states", "method": {"name": "r²SCAN, with Löwdin's projections of the states", "program": "our DFT code", "known_error": "In our tests on 61 crystals, our DFT code and VASP agreed within 0.05 eV on a centre and 1 point on a share nine times in ten, but another choice of orbitals often changes a share by 10 to 60% of itself, and typically moves a centre by 0.1 eV, or by 0.3 for an early metal's d and 0.7 for a metal's p."}, "notes": ["Our DFT code projects the states on free atoms' orbitals, made orthogonal by Löwdin's method, and our own script averages over energy, so counts and shares are approximate.", "A shell's centre is the mean energy of the middle 80% of its filled states, over all its element's atoms, and its marks are the means around their 10% and 90% points. Its count includes its share of the bonds, so a formally empty shell has one too.", "What a shell has below the lowest energy that is counted, as in the 2s bands of N, O and F, is left out, so its count can be short.", "Energies are from the Fermi level, and states are counted down to −12 eV. A shell may have gaps between its marks, so its centre is a mean and needn't be a level. Weight in a distant band can pull a mark far out, and the centre too.", "Densities of states are of both spins, and are converged to about 5%, except beside narrow peaks and in dips. Those at the Fermi level are averaged over about 0.1 eV, so beside a steep edge they take in its tail.", "The rest of the states lies in shells that aren't named, such as most elements' outer s, or in no orbital, as between the atoms. Most metals' empty p shells aren't projected on, so their neighbours' counts and shares take in part of that weight.", "The d shell of Sc is wide enough to take in part of the neighbours' states, so its weight in the filled states and at the Fermi level can be too high."], "values": {"filled_shells": {"Sc 3d": {"electrons_per_atom": 1.6, "centre_eV": -4.2, "lower_mark_eV": -7.7, "upper_mark_eV": -0.3}, "O 2p": {"electrons_per_atom": 5.0, "centre_eV": -7.1, "lower_mark_eV": -8.0, "upper_mark_eV": -6.0}, "N 2p": {"electrons_per_atom": 4.2, "centre_eV": -4.95, "lower_mark_eV": -6.1, "upper_mark_eV": -4.3}}, "states_at_the_fermi_level_per_eV_per_atom": 0.3, "mean_states_per_eV_per_atom_in_ranges_from_the_fermi_level": {"−1.5 to 0 eV": 0.2, "−0.3 to 0 eV": 0.28, "0 to 0.3 eV": 0.33, "0 to 1.5 eV": 0.44}, "shares_at_the_fermi_level_percent": {"Sc 3d": 89, "O 2p": 6, "N 2p": 3, "the rest": 2}, "states_at_the_fermi_level_per_eV_per_atom_of_its_element": {"Sc 3d": 0.53, "O 2p": 0.052, "N 2p": 0.05}}, "structure": {"cell": {"a": 3.151, "b": 4.453, "c": 9.493}, "sites": [["Sc", "2a", 0, 0, 0], ["Sc", "4i", 0, 0, 0.3407], ["O", "4j", 0.5, 0, 0.1677], ["N", "2d", 0.5, 0, 0.5]], "relaxed_in": "r²SCAN", "starting_structure": "a calculated one from the Alexandria database"}, "ground_state": {"method": "r²SCAN", "program": "our DFT code", "energy_above_hull_meV_per_atom": 17, "magnetic_order": "none"}, "notes_on_the_results": {"notes": ["Within 1.5 eV of the Fermi level the density of states, per eV and atom and averaged over about 0.1 eV, is highest (0.51) at the upper end of that range. Within 1.5 eV of the Fermi level it is lowest (0.098) at the lower end of that range."]}, "run_times": {"this_property": ["Our DFT code, r²SCAN single point with density of states (6 atoms, 12×12×12 k-mesh, 22×22×22 k-mesh for the density of states): 20 s on 16 vCPUs (AMD EPYC)."]}}